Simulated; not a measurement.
{"material": "amorphous B₇₄Si₁₇O₉ at 2.063 g/cm³", "nominal_atomic_percent": {"B": 74.0, "O": 9.0, "Si": 17.0}, "how_its_cells_were_made": "Learned potentials (NEPs) cooled 6 melts of about 100 atoms (starting temperature 2200 to 2700 K) at 21 to 340 K/ps, at the stated density. Of several coolings of each, the amorphous one of lowest energy was annealed by the learned potential PET-MAD. The amorphous ones were 3 from NEP89 and 3 from the NEP fitted to PBEsol. VASP, in r²SCAN+rVV10 without spin, then relaxed each glass's atoms at 0 K. Springs hindered gas molecules from forming while it was hot. The density is an input. So fast a quench leaves far more dangling bonds than a real film has, and the composition may really crystallise or unmix.", "cell": "Number 5 of 6. One cell's values scatter about the glass's.", "atoms_in_the_cell": {"B": 74, "O": 9, "Si": 17}, "structure": {"method": "A learned potential's quench, last relaxed in r²SCAN+rVV10 by our DFT code.", "cubic_cell_side_angstrom": 10.459, "positions_angstrom": {"B": [[4.68, 4.28, 4.31], [4.63, 4.49, 7.03], [3.55, 5.57, 4.43], [7.47, 8.03, 3.62], [8.8, 7.63, 4.64], [3.29, 4.74, 7.94], [0.82, 3.27, 2.18], [1.77, 1.93, 2.73], [1.62, 3.19, 3.98], [0.68, 6.02, 5.62], [1.05, 9.75, 9.66], [5.84, 8.74, 4.04], [4.62, 3.23, 5.7], [8.54, 1.05, 7.17], [5.04, 1.16, 3.06], [8.64, 8.74, 0.65], [1.38, 5.8, 3.19], [1.85, 0.79, 9.8], [9.27, 1.72, 0.99], [7.22, 7.9, 10.32], [8.4, 0.31, 4.21], [4.82, 5.98, 1.17], [8.78, 3.5, 0.84], [10.16, 3.98, 10.28], [3.0, 3.9, 4.86], [10.13, 8.26, 7.29], [10.16, 8.87, 10.25], [1.2, 1.36, 4.5], [7.88, 2.08, 4.03], [3.13, 3.52, 6.61], [2.59, 3.16, 8.13], [6.53, 2.14, 2.97], [2.97, 1.63, 8.89], [7.22, 9.77, 3.46], [10.03, 0.65, 4.28], [3.6, 0.7, 7.65], [7.47, 8.15, 1.68], [7.73, 1.25, 5.56], [0.11, 3.22, 8.92], [1.24, 8.66, 0.54], [8.08, 1.58, 8.93], [5.59, 10.29, 3.9], [0.99, 4.74, 4.47], [9.01, 0.07, 5.78], [0.68, 0.54, 2.98], [5.1, 7.26, 2.45], [2.61, 8.08, 1.28], [9.17, 2.5, 9.89], [2.09, 0.24, 5.55], [5.84, 7.67, 1.0], [10.3, 7.9, 1.25], [9.19, 8.66, 5.95], [3.48, 6.8, 2.06], [0.33, 1.84, 10.38], [7.51, 9.41, 9.73], [1.47, 2.27, 9.09], [1.17, 8.41, 8.18], [5.8, 4.71, 5.91], [4.25, 8.45, 1.45], [9.57, 3.03, 2.3], [3.72, 1.11, 10.4], [5.15, 0.61, 9.39], [6.88, 0.55, 9.66], [5.18, 5.92, 4.9], [6.88, 6.75, 2.62], [10.32, 4.47, 1.44], [6.37, 0.44, 2.36], [7.97, 10.41, 8.41], [9.11, 9.73, 7.35], [0.3, 1.72, 1.8], [0.28, 6.11, 1.85], [1.5, 6.79, 0.79], [10.29, 9.26, 8.62], [5.88, 7.14, 4.0]], "O": [[2.79, 6.12, 3.23], [1.77, 9.34, 5.41], [7.54, 5.62, 2.21], [9.04, 3.03, 3.71], [3.12, 0.44, 6.41], [2.28, 7.69, 8.07], [5.5, 4.65, 1.27], [4.8, 0.18, 8.09], [1.75, 6.09, 10.08]], "Si": [[4.95, 6.81, 9.81], [7.87, 0.25, 1.02], [5.19, 3.49, 2.54], [3.55, 1.99, 1.83], [7.24, 4.77, 0.82], [1.18, 9.12, 2.55], [2.53, 5.53, 6.16], [2.87, 6.39, 8.94], [10.27, 2.96, 5.05], [0.68, 8.12, 5.41], [4.67, 10.37, 1.24], [9.23, 3.0, 7.29], [10.2, 7.41, 3.25], [7.05, 6.03, 9.26], [7.61, 4.88, 7.06], [9.23, 6.41, 6.22], [5.8, 1.66, 5.05]]}}, "density": {"method": "It's an input.", "g_per_cm3": 2.06}, "pressure": {"method": "The static pressure at that density, in r²SCAN+rVV10 by our DFT code.", "known_error": "It was within 1.5 GPa of VASP's in 19 films. It depends on the quench, and isn't a prediction of a deposited film's stress.", "gpa": -3.8}, "thermal_conductivity": {"method": "Calculated by the harmonic theory of Allen and Feldman, in r²SCAN+rVV10 without spin, by our plane-wave PAW DFT code. That relaxed the cell's atoms again at its volume, to 0.003 eV/Å, and found its force constants by perturbation theory, at 500 eV and the k-point (¼, ¼, ¼). They were interpolated to 4×4×4 wavevectors. The long-ranged forces of the Born charges are left out in this cell, where the filled and empty levels at that k-point, which may be a defect's, lie within 0.5 eV, and the levels there are smeared by 0.05 eV. A mode's diffusivity sums its couplings to the others by the heat flux, and we gave that sum's delta function a Gaussian's standard deviation of 1.7 meV, which is four spacings of the lower half of the modes. The modes have Bose–Einstein statistics, and the structure is frozen at every temperature. Anharmonicity, the long free paths of sound waves, any electrons' heat and a film's interfaces are left out.", "known_error": "It failed its check, and can read far too low. For 17 films of silicon nitride, silicon and carbon at room temperature, it gave a median 0.7 of the measured value, and 0.4 to 1.0 for eight in ten. It told them apart no better than one constant does. Hydrogenated silicon came out at a third of the measured value, and a bulk diamond-like carbon at under a tenth. Three carbon films read 0.8 to 1.5 at room temperature, and 0.4 to 0.9 at 100 K.", "cautions": ["Some of these results are doubtful; see the notes after them."], "at_300_k_w_per_m_k": 0.885, "along_x_y_and_z_at_300_k_w_per_m_k": [0.905, 0.873, 0.876], "by_temperature_w_per_m_k": {"100 K": 0.372, "150 K": 0.566, "200 K": 0.709, "250 K": 0.811, "300 K": 0.885, "400 K": 0.978, "500 K": 1.03, "600 K": 1.06}, "notes_on_the_results": {"cautions": ["In this cell, halving or doubling the Gaussian changes the value at 100 K by 17%."]}}, "run_times": ["r²SCAN+rVV10 relaxation, perturbation theory and Allen–Feldman sums in our DFT code (100 atoms): 368 s on 16 vCPUs (AMD EPYC)."]}